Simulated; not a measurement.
{"formula": "Sr3Rh2Zn3", "space_group": "Pnma", "property": "relaxed structure and formation energy", "method": {"name": "r²SCAN", "program": "dft", "known_error": "On alloys and other crystals with few anions or none in our tests, it missed measured formation enthalpies by 0.05 eV per atom and volumes by 1.5% on average. Its competing phases and elements may have used any of our builds. Put on one zero, their energies agreed within 0.13 meV per atom in nine of ten, but about one magnetic run in fifty ended in another state."}, "notes": ["A learned potential took the relaxation's first steps, and DFT finished it. No distortion of lower symmetry was looked for, except any that an order of spins or orbitals brings, so the crystal may be unstable against one.", "The hull is built from a list of measured and predicted phases of these elements, in the same method. Most of those were relaxed by a learned potential and then loosely by DFT, which in a few left the potential's cell as it was.", "In our tests the cohesive energies of 22 transition metals missed by 0.4 eV per atom on average, and a compound carries its elements' errors in proportion.", "The states at the Fermi level are averaged over about 0.1 eV.", "A label such as Sr1 counts that element's sites, in the structure's order.", "The formation energy is relative to fcc Sr (ferromagnetic in r²SCAN, unlike the real metal; the moments lower that metal by about 8 meV per Sr atom), fcc Rh and hcp Zn.", "Our list of phases has no other structure of this formula, so none was compared."], "values": {"formation_energy_eV_per_atom": -0.373, "energy_above_hull_meV_per_atom": 22, "cohesive_energy_eV_per_atom": 2.96, "band_gap_eV": 0.0, "states_at_fermi_level_per_eV_per_atom": 0.51, "unenhanced_sommerfeld_coefficient_mJ_per_K2_per_mol_of_atoms": 1.21, "density_g_per_cm3": 5.78, "volume_Å3_per_atom": 23.88, "magnetic_order": "none", "dimensions_of_bonding": 3, "is_polar": false, "nearest_neighbours_Å": {"Rh–Zn": 2.55, "Sr–Zn": 3.01, "Sr–Rh": 3.1}, "neighbours": {"Sr1": "5 Zn at 3.01 to 3.54 Å, 4 Rh (2 at 3.24 and 2 at 3.43 Å) and 6 Sr (2 at 3.94, 2 at 3.95 and 2 at 3.96 Å)", "Sr2": "4 Rh at 3.10 to 3.59 Å, 7 Zn at 3.23 to 3.54 Å and 4 Sr at 3.59 to 3.96 Å", "Rh": "4 Zn (1 at 2.55, 2 at 2.57 and 1 at 2.58 Å) and 5 Sr at 3.10 to 3.43 Å", "Zn1": "2 Rh at 2.58 Å (128° apart) and 7 Sr at 3.01 to 3.54 Å", "Zn2": "3 Rh (1 at 2.55 and 2 at 2.57 Å), 6 Sr at 3.23 to 3.54 Å and 3 Zn (1 at 3.33 and 2 at 3.50 Å)"}, "shortest_distances_of_other_pairs_Å": {"Rh–Rh": 3.89}, "lowest_mixture_of_other_formulas": [{"formula": "Sr2RhZn", "space_group": "R3m", "share_of_atoms": 0.5, "formation_energy_eV_per_atom": -0.373, "structure_is_from": "Alexandria"}, {"formula": "SrRhZn2", "space_group": "Pnma", "share_of_atoms": 0.5, "formation_energy_eV_per_atom": -0.416, "structure_is_from": "Alexandria"}], "energy_above_that_mixture_meV_per_atom": 22}, "structure": {"cell": {"a": 8.212, "b": 15.431, "c": 6.031}, "sites": [["Sr", "4c", 0.1892, 0.25, 0.1174], ["Sr", "8d", 0.0437, 0.1041, 0.6192], ["Rh", "8d", 0.1191, 0.5998, 0.8873], ["Zn", "4c", 0.3447, 0.25, 0.5694], ["Zn", "8d", 0.1689, 0.0384, 0.116]], "relaxed_in": "r²SCAN", "before_relaxation": {"source": "a calculated one from the Alexandria database", "space_group": "Pnma", "cell": {"a": 8.269, "b": 15.624, "c": 6.044}, "sites": [["Sr", "4c", 0.1873, 0.25, 0.1221], ["Sr", "8d", 0.0428, 0.1045, 0.6191], ["Rh", "8d", 0.1183, 0.6016, 0.8866], ["Zn", "4c", 0.3439, 0.25, 0.5792], ["Zn", "8d", 0.1701, 0.0379, 0.114]]}}, "notes_on_the_results": {"notes": ["No lower state came from starting with parallel or opposed spins. The first, coarse run had moments, which died in the relaxation."]}, "run_times": {"relaxation_and_ground_state": ["The learned potential PET-MAD, first guess at the structure, which DFT may not use (32 atoms): 17 s on 4 vCPUs (Intel Xeon).", "r²SCAN single point (32 atoms, 12 k-points, spin-polarised): 2.1 min on 4 vCPUs (Intel Xeon).", "r²SCAN single point, 13 runs: from 12 s (32 atoms, 64 k-points, light settings) to 2.4 min (64 atoms, 32 k-points, spin-polarised, light settings) on 16 vCPUs, summing to 11 min.", "r²SCAN relaxation (32 atoms, 60 k-points, spin-polarised, 5 steps): 4.4 min on 16 vCPUs (Intel Xeon).", "r²SCAN single point with band energies (32 atoms, 60 k-points, bands at 84 k-points): 99 s on 16 vCPUs (Intel Xeon).", "Together these used 4.7 vCPU-hours."]}}